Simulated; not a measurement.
{"formula": "Ta2NiS5", "space_group": "Cmcm", "property": "relaxed structure and ground state", "method": {"name": "HSEsol", "program": "dft", "in_general": "The crystal is relaxed with density functional theory in a plane-wave PAW code, using HSEsol, a hybrid of PBEsol with a quarter of exact exchange at short range, with spin. DFT starts from a learned potential's guess (PET-MAD or PET-OMat) where that lies near the starting structure, and from the starting structure too where the guess goes far. A few collinear magnetic orders are tried wherever a moment survives, and the relaxation keeps the starting symmetry unless such an order lowers it. All this is at 0 K, for perfectly ordered crystals, without zero-point energy, spin–orbit coupling, a Hubbard U or long-range dispersion forces. Here r²SCAN relaxes each crystal first and searches its magnetic orders. HSEsol then relaxes it again on a coarser k-mesh, and its energy is corrected to the usual mesh by the change that r²SCAN shows between the two. In HSE06, where we tested it, that leaves an error of about 2 meV per atom in an insulator, and up to 20 in a metal. Where both functionals give a crystal no moments and a gap of over 0.15 eV, and r²SCAN shows that the coarser mesh displaces its structure, that is corrected in the same way.", "caveats": ["Elemental Ni's magnetic order and energy are in doubt, since its d orbitals have several states. In our tests in HSE06, a ferromagnet of lower symmetry lay 0.05 eV per atom below the cubic one that was compared.", "HSEsol keeps HSE06's screening length, which HSE06's authors chose partly by its agreement with 13 solids' measured band gaps, and this crystal may have been among them."]}, "notes": ["Elemental Ni's magnetic order and energy are in doubt, since its d orbitals have several states. In our tests in HSE06, a ferromagnet of lower symmetry lay 0.05 eV per atom below the cubic one that was compared."], "values": {"volume_Å3_per_atom": 20.07, "density_g_per_cm3": 6.01, "formation_energy_eV_per_atom": -1.085, "band_gap_eV": 0.43, "least_direct_gap_eV": 0.43, "magnetic_order": "none"}, "structure": {"cell": {"a": 3.392, "b": 12.62, "c": 15.001}, "sites": [["Ni", "4c", 0, 0.199, 0.25], ["Ta", "8f", 0, 0.2774, 0.6101], ["S", "4c", 0, 0.8151, 0.25], ["S", "8f", 0, 0.0912, 0.1354], ["S", "8f", 0, 0.3463, 0.0497]], "relaxed_in": "HSEsol", "starting_structure": "a calculated one from the Materials Project", "before_relaxation": {"space_group": "Cmcm", "cell": {"a": 3.43, "b": 12.67, "c": 15.162}, "sites": [["Ni", "4c", 0, 0.1992, 0.25], ["Ta", "8f", 0, 0.2782, 0.609], ["S", "4c", 0, 0.8138, 0.25], ["S", "8f", 0, 0.0904, 0.1361], ["S", "8f", 0, 0.3467, 0.0501]]}}, "notes_on_the_results": {"notes": ["Relaxed Ta₂NiS₅: space group Cmcm, 16 atoms in the primitive cell, 20.07 Å³ per atom, 6.01 g/cm³", "Neighbours: Ni has 4 S (2 at 2.19 and 2 at 2.24 Å) and 4 Ta at 2.72 Å [NiS₄ tetrahedron, angles 98 to 114°]. Ta has 6 S (3 at 2.40, 2 at 2.48 and 1 at 2.55 Å) and 2 Ni at 2.72 Å [TaS₆ octahedron, angles 83 to 101°]. S1 has 2 Ni at 2.24 Å and 2 Ta at 2.40 Å. S2 has 1 Ni at 2.19 Å and 2 Ta at 2.40 Å. S3 has 3 Ta (2 at 2.48 and 1 at 2.55 Å). The shortest Ni–Ni distance is 3.39 Å and Ta–Ta 3.39 Å.", "The strongest bonds, judged by their lengths, form layers, and the shortest contact between those is S–S at 3.75 Å.", "Formation energy: −1.085 eV per atom, from ferromagnetic fcc Ni (space group Fm-3m), bcc Ta (space group Im-3m) and orthorhombic S₈ (space group Fddd).", "Magnetism: no moments. No lower state with moments came from a search in r²SCAN, or from a start with high spins in HSEsol.", "r²SCAN had relaxed the crystal to 20.74 Å³ per atom.", "Band gap (HSEsol): 0.43 eV, direct, at Γ. On this structure r²SCAN has no gap."]}, "run_times": {"this_calculation": ["r²SCAN single point, 4 runs (16 atoms): from 9 s (40 k-points) to 17 s (180 k-points, light settings) on 4 vCPUs (AMD EPYC), summing to 58 s.", "r²SCAN single point, 8 runs: from 7 s (16 atoms, 120 k-points, spin-polarised, light settings) to 39 s (32 atoms, 60 k-points, spin-polarised, light settings) on 16 vCPUs, summing to 2.9 min.", "r²SCAN relaxation, 2 runs (16 atoms): 19 s (324 k-points, 2 steps) and 23 s (225 k-points, 9 steps) on 16 vCPUs (AMD EPYC).", "HSEsol single point, 5 runs (16 atoms): from 2.5 min (40 k-points) to 8.1 min (40 k-points, spin-polarised) on 16 vCPUs, summing to 21 min.", "PBEsol+U single point (16 atoms, 12 k-points, spin-polarised): 11 s on 4 vCPUs (AMD EPYC).", "HSEsol relaxation (16 atoms, 40 k-points, 7 steps): 17 min on 16 vCPUs (Intel Xeon).", "r²SCAN single point with band energies, 3 runs (16 atoms, 160 k-points): from 11 s (bands at 17 k-points) to 34 s (bands at 429 k-points) on 16 vCPUs (Intel Xeon), summing to 76 s.", "HSEsol single point with band energies, 2 runs (16 atoms, 54 k-points): 3.8 min (bands at 1 k-point) and 4.5 min (bands at 4 k-points) on 16 vCPUs (Intel Xeon).", "Together these used 14 vCPU-hours."]}}